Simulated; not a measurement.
{"material": "amorphous SiO₂/largely crystalline HfO₂ with an oxide layer of 75% Th and 25% Sr", "family": "dipole layers between amorphous silica and largely crystalline hafnia", "design": {"dopant": "Sr", "codopant": "Th", "share": 75}, "added_cations_1e14_per_cm2": {"Sr": 1.81, "Th": 5.44}, "method": "Learned potentials made this structure. NEP89 quenched the two films, and PET-MAD relaxed them, and then, with every mass set to 25 u, melted the middle of the stack at 5000 K, held it at 3200 K for 4.5 ps, cooled it to 1400 K in 9 ps and then to 100 K, and relaxed it. r²SCAN at 500 eV (PAW, Γ point, dipole correction) then relaxed it for up to 12 steps, towards 0.12 eV/Å. Atoms tagged 0 stayed where the potentials put them, and those tagged 2 moved as one body. The undoped stacks' and crystalline oxides' values were calculated beforehand in the DFT code, with the same PAW files. A threshold shift is the vacuum step of a blank, which is the same stack with a layer of HfO₂, less this stack's.", "check_against_measurements": "This method missed its check: for six elements, differences between mean shifts were 0.32 V off, where 0.25 was allowed and predicting no change gives 0.44. That supports a large change's direction, and not its size. The other quantities are unchecked. Measured with Sr alone, in other stacks: the most negative of five caps of unknown dose (Kirsch et al., Applied Physics Letters, 2008), whose shifts were 0.25 to 0.6 V in size (Sivasubramani et al., VLSI Symposium 2007). No measured shift was compared for Th.", "limits": "There is no silicon channel, gate metal or fixed charge, and the layer was put at the interface by hand. The potentials have no explicit long-range electrostatics. PET-MAD's energies favour large dipoles more than r²SCAN's do, so it probably exaggerates differences between layers. The slab's free faces can set its gap. The melt's height is fixed by an assumed volume for each oxide, which the added thickness mostly repeats.", "note": "This is one small glass. Its step scatters from glass to glass by 0.6 to 1.2 V, depending on the layer, so only the mean of many is a prediction. A state's shares are as the DFT code divides it among the atoms, and another division would give other shares.", "zero_of_the_shifts": "The blank only adds HfO₂ to HfO₂, which should shift nothing, yet its vacuum step lies 0.26 ± 0.05 V from that of the stack with no layer, for an unknown cause. So the zero of these shifts is unsure by about that much, and those from the blank were mostly more negative than the measured ones.", "threshold_shift_of_all_cells_V": {"mean": -0.555, "standard_error": 0.072, "cells": 128, "mean_from_the_stack_with_no_layer": -0.291}, "r2SCAN": {"vacuum_step_hafnia_less_silica_eV": -1.049, "slab_gap_eV": 4.195, "highest_filled_state_shares": {"O": 0.94, "Si": 0.0, "Hf": 0.01, "Th": 0.04, "Sr": 0.0}, "lowest_empty_state_shares": {"O": 0.39, "Si": 0.0, "Hf": 0.61, "Th": 0.0, "Sr": 0.0}, "threshold_shift_V": -0.95, "largest_force_left_eV_per_angstrom": 0.067, "dopants": {"Sr": {"effective_coordination_number": 5.36, "oxygen_bond_angstrom": 2.582, "share_of_its_oxygens_on_Si": 0.33, "share_of_its_oxygens_on_Hf": 0.67}, "Th": {"effective_coordination_number": 5.17, "oxygen_bond_angstrom": 2.299, "share_of_its_oxygens_on_Si": 0.46, "share_of_its_oxygens_on_Hf": 0.57}}, "Si_O_Si_bridges": 40, "oxygens_on_one_Si": 16, "O_O_bonds": 0}, "HSE06_on_that_structure": {"vacuum_step_hafnia_less_silica_eV": -1.164, "slab_gap_eV": 5.202}, "structure_from_the_learned_potentials": {"cell_angstrom": [10.5, 10.5, 30.0], "elements": "O O O O Si O O Si O O O Si O O Si O O Si O O O O O O O O O O Si O Si O Si O O Si O Si O O O O Si O Si O O Si O O Si Si Si O O Si O O O O O Si Si O Si Si O Si Si Si O O O O O O O O O O O Hf Hf O Hf Hf O O O O O O O O O O O O O Hf O Hf O Hf O O O Hf O O O O Hf O O O O O Hf O Hf O Hf Hf Hf Hf Hf Hf Hf Hf O O O Hf Hf O O Hf O O O Hf O Hf Th O O Th O O Sr O Th Th Th O Th O Sr O O O O O O O", "tags": "1011110101001111001100110100100110001000100101010101011100000001010010011121111122212121112221212222221212111222111122121121111121221222222211121111111111111111111111", "positions_angstrom": [[1.216, 1.791, 10.233], [8.316, 8.392, 5.672], [6.011, 0.937, 13.656], [2.563, 1.441, 12.64], [1.696, 2.366, 11.671], [10.017, 5.164, 12.369], [6.318, 6.711, 5.493], [8.497, 8.943, 15.917], [1.421, 1.264, 5.747], [6.303, 0.561, 10.516], [6.534, 1.057, 6.172], [5.37, 5.598, 6.185], [3.885, 10.174, 10.394], [4.215, 5.06, 9.848], [7.103, 9.833, 11.256], [0.313, 2.803, 12.403], [9.181, 1.003, 5.813], [1.27, 0.757, 9.044], [8.12, 0.069, 12.287], [8.097, 3.312, 12.56], [0.269, 9.429, 5.948], [5.67, 9.144, 5.98], [8.224, 7.147, 12.549], [3.26, 7.532, 9.321], [2.613, 5.385, 7.788], [7.75, 9.433, 14.547], [7.86, 4.992, 8.35], [8.038, 2.604, 7.53], [4.234, 3.673, 10.77], [3.978, 0.631, 5.948], [2.709, 4.539, 6.404], [9.182, 6.288, 10.166], [2.815, 8.906, 10.197], [3.137, 3.019, 6.701], [5.168, 0.045, 8.245], [8.206, 8.943, 8.572], [1.491, 9.701, 9.636], [0.126, 0.5, 6.331], [1.202, 4.577, 5.812], [2.591, 0.856, 8.117], [2.615, 3.73, 11.326], [9.595, 8.329, 7.994], [6.825, 8.054, 6.255], [2.812, 8.444, 11.76], [2.78, 1.459, 6.616], [4.426, 2.28, 9.873], [8.992, 4.563, 6.01], [9.494, 6.624, 11.741], [10.44, 6.802, 6.02], [7.516, 9.24, 20.106], [10.389, 5.257, 6.492], [6.13, 1.44, 17.62], [3.793, 6.082, 8.629], [2.957, 10.193, 15.091], [9.449, 3.715, 10.244], [7.563, 0.387, 13.78], [3.939, 5.173, 5.516], [8.042, 10.459, 8.007], [7.034, 8.044, 7.884], [0.086, 0.824, 7.943], [4.993, 6.322, 7.586], [9.786, 8.22, 6.378], [7.77, 4.099, 7.0], [7.994, 9.011, 10.162], [9.235, 4.966, 9.219], [4.931, 0.723, 9.696], [6.305, 4.276, 6.341], [5.329, 0.082, 6.622], [9.481, 3.675, 11.908], [7.97, 1.132, 6.895], [10.423, 5.112, 8.127], [7.115, 1.12, 18.962], [4.329, 4.035, 14.981], [2.023, 7.237, 19.7], [5.734, 7.042, 24.452], [8.358, 1.491, 14.614], [9.787, 3.533, 20.807], [2.428, 4.864, 16.969], [3.063, 10.131, 17.858], [4.925, 2.043, 18.644], [8.497, 1.79, 22.69], [1.777, 8.787, 24.079], [4.363, 0.038, 22.98], [5.396, 8.304, 18.321], [9.61, 3.54, 22.979], [5.602, 5.287, 20.421], [5.775, 5.285, 22.496], [5.569, 0.168, 16.855], [0.161, 5.177, 18.796], [6.971, 6.665, 19.872], [8.176, 7.036, 24.505], [2.924, 0.038, 24.503], [3.248, 5.288, 22.691], [2.058, 2.506, 19.497], [0.483, 7.04, 24.451], [8.557, 10.189, 16.954], [5.734, 3.538, 24.454], [0.526, 8.786, 22.494], [2.925, 3.538, 24.507], [1.776, 5.288, 24.079], [8.176, 0.037, 24.503], [7.029, 8.787, 24.08], [1.725, 10.458, 20.346], [1.777, 1.786, 24.079], [4.577, 7.011, 20.914], [0.525, 5.288, 22.493], [10.397, 9.049, 18.627], [0.743, 8.504, 20.357], [4.902, 5.386, 18.565], [3.247, 1.789, 22.69], [8.499, 8.787, 22.69], [8.496, 5.289, 22.689], [6.436, 6.541, 17.745], [9.78, 1.573, 18.566], [4.566, 3.483, 20.855], [9.7, 0.153, 20.836], [8.175, 3.539, 24.506], [5.775, 1.78, 22.497], [3.482, 5.798, 15.483], [0.524, 1.779, 22.495], [8.777, 10.263, 19.049], [4.732, 0.056, 20.651], [7.027, 1.786, 24.081], [5.729, 8.618, 20.297], [4.438, 8.972, 16.541], [8.996, 5.317, 19.841], [3.233, 0.808, 19.394], [9.188, 1.906, 16.454], [4.362, 3.539, 22.983], [6.095, 2.187, 20.424], [2.925, 7.037, 24.504], [5.775, 8.786, 22.496], [8.113, 5.434, 17.998], [9.613, 0.039, 22.978], [7.028, 5.288, 24.081], [3.247, 8.788, 22.689], [0.484, 3.54, 24.449], [4.362, 7.04, 22.98], [5.735, 0.039, 24.452], [0.484, 0.038, 24.451], [5.18, 6.806, 16.124], [0.31, 1.859, 20.301], [9.958, 8.33, 15.603], [9.613, 7.038, 22.977], [6.415, 7.247, 13.878], [6.007, 8.969, 12.095], [9.755, 7.032, 20.779], [2.17, 6.209, 12.372], [4.08, 6.555, 13.527], [10.03, 3.512, 15.93], [1.734, 2.877, 15.098], [0.39, 7.414, 11.903], [6.334, 3.375, 14.064], [1.21, 9.494, 16.512], [4.033, 10.147, 13.165], [7.139, 3.862, 20.293], [2.292, 5.11, 19.059], [0.433, 0.969, 15.998], [9.541, 5.768, 15.997], [1.749, 5.522, 14.333], [7.203, 5.294, 14.664], [5.196, 3.762, 12.021], [7.605, 7.683, 16.391], [2.75, 7.771, 16.316], [5.139, 8.946, 14.672], [7.007, 2.438, 16.704]]}, "structure_after_r2SCAN": {"cell_angstrom": [10.5, 10.5, 30.0], "elements": "O O O O Si O O Si O O O Si O O Si O O Si O O O O O O O O O O Si O Si O Si O O Si O Si O O O O Si O Si O O Si O O Si Si Si O O Si O O O O O Si Si O Si Si O Si Si Si O O O O O O O O O O O Hf Hf O Hf Hf O O O O O O O O O O O O O Hf O Hf O Hf O O O Hf O O O O Hf O O O O O Hf O Hf O Hf Hf Hf Hf Hf Hf Hf Hf O O O Hf Hf O O Hf O O O Hf O Hf Th O O Th O O Sr O Th Th Th O Th O Sr O O O O O O O", "tags": "1011110101001111001100110100100110001000100101010101011100000001010010011121111122212121112221212222221212111222111122121121111121221222222211121111111111111111111111", "positions_angstrom": [[1.199, 1.782, 10.23], [8.316, 8.392, 5.672], [6.023, 0.864, 13.57], [2.573, 1.464, 12.618], [1.699, 2.376, 11.647], [10.007, 5.183, 12.33], [6.318, 6.711, 5.493], [8.473, 8.82, 15.726], [1.421, 1.264, 5.747], [6.291, 0.559, 10.491], [6.534, 1.057, 6.172], [5.37, 5.598, 6.185], [3.856, 10.192, 10.351], [4.223, 5.071, 9.845], [7.076, 9.8, 11.194], [0.335, 2.835, 12.392], [9.181, 1.003, 5.813], [1.27, 0.757, 9.044], [8.128, 0.016, 12.189], [8.113, 3.296, 12.534], [0.269, 9.429, 5.948], [5.67, 9.144, 5.98], [8.211, 7.137, 12.482], [3.25, 7.531, 9.3], [2.613, 5.385, 7.788], [7.694, 9.323, 14.388], [7.86, 4.992, 8.35], [8.038, 2.604, 7.53], [4.246, 3.662, 10.736], [3.978, 0.631, 5.948], [2.709, 4.539, 6.404], [9.184, 6.301, 10.132], [2.804, 8.91, 10.166], [3.137, 3.019, 6.701], [5.168, 0.045, 8.245], [8.206, 8.943, 8.572], [1.476, 9.692, 9.614], [0.126, 0.5, 6.331], [1.202, 4.577, 5.812], [2.591, 0.856, 8.117], [2.624, 3.71, 11.252], [9.595, 8.329, 7.994], [6.825, 8.054, 6.255], [2.818, 8.446, 11.717], [2.78, 1.459, 6.616], [4.428, 2.292, 9.815], [8.992, 4.563, 6.01], [9.497, 6.643, 11.702], [10.44, 6.802, 6.02], [7.475, 9.093, 19.862], [10.389, 5.257, 6.492], [6.087, 1.319, 17.393], [3.793, 6.082, 8.629], [2.918, 10.057, 14.975], [9.464, 3.715, 10.23], [7.567, 0.299, 13.678], [3.939, 5.173, 5.516], [8.042, 10.459, 8.007], [7.034, 8.044, 7.884], [0.086, 0.824, 7.943], [4.993, 6.322, 7.586], [9.786, 8.22, 6.378], [7.77, 4.099, 7.0], [7.996, 8.976, 10.144], [9.235, 4.966, 9.219], [4.922, 0.732, 9.677], [6.305, 4.276, 6.341], [5.329, 0.082, 6.622], [9.491, 3.684, 11.892], [7.97, 1.132, 6.895], [10.423, 5.112, 8.127], [7.062, 0.982, 18.731], [4.306, 3.91, 14.872], [1.992, 7.114, 19.519], [5.696, 6.911, 24.201], [8.411, 1.378, 14.475], [9.767, 3.414, 20.565], [2.391, 4.669, 16.789], [3.029, 10.0, 17.68], [4.877, 1.926, 18.399], [8.459, 1.659, 22.438], [1.739, 8.656, 23.827], [4.325, -0.092, 22.728], [5.371, 8.162, 18.103], [9.573, 3.409, 22.728], [5.6, 5.163, 20.173], [5.737, 5.154, 22.245], [5.525, 0.05, 16.631], [0.123, 5.114, 18.553], [6.972, 6.512, 19.619], [8.138, 6.905, 24.253], [2.886, -0.093, 24.252], [3.21, 5.158, 22.439], [2.003, 2.403, 19.253], [0.446, 6.909, 24.199], [8.556, 10.074, 16.745], [5.696, 3.407, 24.202], [0.488, 8.655, 22.242], [2.887, 3.407, 24.255], [1.738, 5.157, 23.827], [8.138, -0.094, 24.251], [6.991, 8.656, 23.828], [1.661, 10.365, 20.107], [1.739, 1.655, 23.827], [4.555, 6.871, 20.666], [0.487, 5.158, 22.241], [10.347, 8.907, 18.402], [0.697, 8.369, 20.126], [4.855, 5.264, 18.335], [3.21, 1.658, 22.438], [8.461, 8.656, 22.438], [8.458, 5.158, 22.437], [6.414, 6.387, 17.496], [9.716, 1.458, 18.371], [4.519, 3.369, 20.597], [9.649, 0.02, 20.602], [8.137, 3.409, 24.255], [5.737, 1.649, 22.245], [3.435, 5.668, 15.346], [0.486, 1.648, 22.243], [8.733, 10.129, 18.826], [4.681, -0.074, 20.414], [6.989, 1.655, 23.829], [5.681, 8.5, 20.056], [4.386, 8.842, 16.373], [8.961, 5.185, 19.589], [3.184, 0.704, 19.174], [9.215, 1.806, 16.293], [4.324, 3.408, 22.731], [6.045, 2.062, 20.181], [2.887, 6.907, 24.252], [5.738, 8.655, 22.245], [8.072, 5.259, 17.751], [9.575, -0.092, 22.726], [6.99, 5.157, 23.829], [3.21, 8.657, 22.438], [0.446, 3.409, 24.197], [4.325, 6.909, 22.728], [5.697, -0.092, 24.201], [0.446, -0.093, 24.199], [5.127, 6.712, 15.927], [0.275, 1.724, 20.068], [9.93, 8.214, 15.379], [9.575, 6.908, 22.726], [6.352, 7.14, 13.727], [5.964, 8.916, 11.966], [9.72, 6.909, 20.547], [2.164, 6.194, 12.26], [4.054, 6.43, 13.39], [10.033, 3.407, 15.746], [1.762, 2.781, 15.002], [0.377, 7.451, 11.854], [6.344, 3.27, 14.032], [1.17, 9.357, 16.336], [4.027, 10.128, 13.08], [7.11, 3.708, 20.058], [2.263, 4.966, 18.871], [0.46, 0.876, 15.879], [9.57, 5.653, 15.802], [1.718, 5.442, 14.206], [7.144, 5.229, 14.612], [5.21, 3.729, 11.976], [7.583, 7.582, 16.232], [2.686, 7.62, 16.178], [5.101, 8.845, 14.509], [6.963, 2.326, 16.485]]}, "run_times": ["melt and quench of 2 cells with the learned potential PET-MAD, 64 runs (166 atoms): 2,112 to 5,669 s each on 4 vCPUs (AMD EPYC, Intel Xeon).", "r²SCAN relaxation, 128 runs (166 atoms): 172 to 1,540 s each on 16 vCPUs (AMD EPYC, Intel Xeon).", "HSE06 single point, 4 runs (166 atoms): 456 to 964 s each on 16 vCPUs (AMD EPYC, Intel Xeon)."]}